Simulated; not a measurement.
{"formula": "BeHfTe", "space_group": "Cmcm", "property": "band gap", "method": {"name": "HSE06, without phonons or spin–orbit coupling, but for the values that name the coupling", "program": "dft", "known_error": "In our tests HSE06 closed several narrow gaps, of up to 0.3 eV, and an optical one of 0.75 eV. A zero can also be false where the real crystal has a lower symmetry."}, "notes": ["The calculation keeps the crystal's symmetry, so it could miss a gap that needs orbitals or charges to order, or atoms to pair."], "values": {"band_gap_eV": 0.0, "band_gap_with_spin_orbit_eV": 0.0}, "structure": {"cell": {"a": 3.675, "b": 17.758, "c": 3.677}, "sites": [["Be", "4c", 0, 0.028, 0.25], ["Hf", "4c", 0, 0.4243, 0.25], ["Te", "4c", 0, 0.1622, 0.25]], "relaxed_in": "r²SCAN+rVV10", "starting_structure": "a calculated one from the Open Quantum Materials Database"}, "ground_state": {"method": "r²SCAN+rVV10", "program": "dft", "energy_above_hull_meV_per_atom": 0, "band_gap_eV": 0.0, "band_gap_with_spin_orbit_eV": 0.0, "magnetic_order": "none"}, "notes_on_the_results": {"notes": ["When HSE06 is made self-consistent with spin–orbit coupling, there is still no gap."]}, "run_times": {"this_property": ["HSE06 single point with band energies (6 atoms, 216 k-points, bands at 7 k-points): 30 s on 16 vCPUs (AMD EPYC).", "r²SCAN+SOC single point with band energies (6 atoms, 270 k-points, with a search for the band edges over many further k-points): 28 s on 4 vCPUs (AMD EPYC 9R45).", "HSE06+SOC single point with band energies (6 atoms, 216 k-points, bands at 5 k-points): 6.5 min on 16 vCPUs (Intel Xeon).", "r²SCAN single point, 2 runs (6 atoms): 6 s (72 k-points) and 9 s (720 k-points) on 4 vCPUs.", "r²SCAN single point with band energies (6 atoms, 432 k-points, bands at 321 k-points): 34 s on 4 vCPUs (Intel Xeon 6975P-C).", "Together these used 2.0 vCPU-hours."]}}